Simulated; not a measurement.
{"formula": "ZnV4S8", "space_group": "F-43m", "property": "Bader charges", "method": {"name": "r²SCAN, with Bader's analysis of the density", "program": "our DFT code", "known_error": "In our tests on over 100 crystals, our DFT code's and VASP's mean charges of an element differed by 0.01 e in the median, and by about 0.3 e at most, in perchlorates, where our DFT code's match a calculation with all the electrons."}, "notes": ["Sites are numbered by element in the order of the structure's list, and are given only where an element's atoms differ by 0.05 e or more.", "A Bader charge is not an oxidation state: in a salt it's usually smaller, and in an alloy it also counts how the atoms share the space.", "Our own script averages the atoms' charges, and gives any maximum of the density on a bond between two like atoms of a non-metal or metalloid to those atoms.", "The remaining notes are on the crystal's structure and ground state.", "r²SCAN can choose the wrong magnetic order, or give one to a crystal that really has none."], "caution": "The crystal's structure or ground state is in some doubt; see the notes after the results.", "values": {"mean_charges_e": {"Zn": 0.96, "V": 1.57, "S": -0.9}, "charges_of_unlike_sites_e": {"S1": -0.94, "S2": -0.86}, "mean_basin_volumes_Å3": {"Zn": 12.9, "V": 9.1, "S": 22.9}}, "structure": {"cell": {"a": 9.764}, "sites": [["Zn", "4a", 0, 0, 0], ["V", "16e", 0.3889, 0.3889, 0.3889], ["S", "16e", 0.1358, 0.1358, 0.1358], ["S", "16e", 0.6258, 0.6258, 0.6258]], "relaxed_in": "r²SCAN", "starting_structure": "a calculated one from the Alexandria database"}, "ground_state": {"method": "r²SCAN", "program": "our DFT code", "energy_above_hull_meV_per_atom": 0, "magnetic_order": "ferromagnetic"}, "notes_on_the_results": {"notes": ["The remaining notes are on the crystal's structure and ground state.", "Without a U, the gap in r²SCAN of a compound with moments on an open d shell can be several times too narrow."]}, "run_times": {"this_property": ["Our DFT code, r²SCAN single point with Bader charges (13 atoms, 6×6×6 k-mesh, spin-polarised): 41 s on 4 vCPUs (AMD EPYC)."]}}